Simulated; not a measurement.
{"formula": "CaWO4", "space_group": "P2_1/c", "property": "orbital make-up of the electronic states", "method": {"name": "r²SCAN, with Löwdin's projections of the states", "program": "our DFT code", "known_error": "In our tests on 61 crystals, our DFT code and VASP agreed within 0.05 eV on a centre and 1 point on a share nine times in ten, but another choice of orbitals often changes a share by 10 to 60% of itself, and typically moves a centre by 0.1 eV, or by 0.3 for an early metal's d and 0.7 for a metal's p."}, "notes": ["Our DFT code projects the states on free atoms' orbitals, made orthogonal by Löwdin's method, and our own script averages over energy, so counts and shares are approximate.", "A shell's centre is the mean energy of the middle 80% of its filled states, over all its element's atoms, and its marks are the means around their 10% and 90% points. Its count includes its share of the bonds, so a formally empty shell has one too.", "What a shell has below the lowest energy that is counted, as in the 2s bands of N, O and F, is left out, so its count can be short.", "Energies are from the valence-band top, and states are counted down to −12 eV. A shell may have gaps between its marks, so its centre is a mean and needn't be a level. Weight in a distant band can pull a mark far out, and the centre too.", "The shares of the highest filled and the lowest empty state are means over any states that are degenerate with them. Those within 0.3 eV can differ, since a flatter band nearby can outweigh that state.", "The rest of the states lies in shells that aren't named, such as most elements' outer s, or in no orbital, as between the atoms. Most metals' empty p shells aren't projected on, so their neighbours' counts and shares take in part of that weight.", "The empty d shell of Ca is projected on for the shares, and not for the counts.", "The d shell of Ca is wide enough to take in part of the neighbours' states, so its weight in the filled states can be too high.", "These states are calculated without spin–orbit coupling, which would split W 5d.", "The remaining notes are on the crystal's structure and ground state.", "The gap in r²SCAN is typically 20 to 30% too narrow, by our tests."], "caution": "The crystal's structure or ground state is in some doubt; see the notes after the results.", "values": {"filled_shells": {"W 5d": {"electrons_per_atom": 3.0, "centre_eV": -4.09, "lower_mark_eV": -5.8, "upper_mark_eV": -2.0}, "O 2p": {"electrons_per_atom": 5.0, "centre_eV": -2.17, "lower_mark_eV": -4.8, "upper_mark_eV": -0.5}}, "shares_within_0.3_eV_of_the_valence_band_top_percent": {"O 2p": 96, "W 5d": 2, "Ca 3d": 1, "the rest": 1}, "shares_within_0.3_eV_of_the_conduction_band_bottom_percent": {"W 5d": 83, "O 2p": 16, "the rest": 1}, "shares_of_the_highest_filled_state_percent": {"O 2p": 99, "the rest": 1}, "shares_of_the_lowest_empty_state_percent": {"W 5d": 86, "O 2p": 13, "Ca 3d": 1, "the rest": 1}}, "structure": {"cell": {"a": 5.855, "b": 4.983, "c": 5.572, "beta": 108.23}, "sites": [["Ca", "2a", 0, 0, 0], ["W", "2d", 0.5, 0, 0.5], ["O", "4e", 0.1941, 0.1431, 0.4031], ["O", "4e", 0.3954, 0.7207, 0.6969]], "relaxed_in": "r²SCAN", "starting_structure": "a calculated one from the Alexandria database"}, "ground_state": {"method": "r²SCAN", "program": "our DFT code", "energy_above_hull_meV_per_atom": 141, "magnetic_order": "none"}, "notes_on_the_results": {"notes": ["The remaining notes are on the crystal's structure and ground state.", "The crystal lies 141 meV per atom above another structure of this formula, a measured one (COD 9009627) in space group I4_1/a."]}, "run_times": {"this_property": ["Our DFT code, r²SCAN single point with density of states, 2 runs (12 atoms, 5×5×5 k-mesh, 1,210-point k-mesh for the density of states): 19 to 23 s each on 16 vCPUs (AMD EPYC).", "Of these, the runs added for the analysis of the shells (methods run: r²SCAN) used 6.1 vCPU-minutes.", "Of these, the runs added for the analysis of the band edges (methods run: r²SCAN) used 5.1 vCPU-minutes.", "A calculation may also rest on runs that weren't added for it."]}}